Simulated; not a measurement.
{"formula": "Mn3Ga", "space_group": "P4mm", "property": "Bader charges", "method": {"name": "r²SCAN, with Bader's analysis of the density", "program": "our DFT code", "known_error": "In our tests on over 100 crystals, our DFT code's and VASP's mean charges of an element differed by 0.01 e in the median, and by about 0.3 e at most, in perchlorates, where our DFT code's match a calculation with all the electrons."}, "notes": ["A Bader charge is not an oxidation state: in a salt it's usually smaller, and in an alloy it also counts how the atoms share the space.", "Our own script averages the atoms' charges, and gives any maximum of the density on a bond between two like atoms of a non-metal or metalloid to those atoms.", "Electrons between the atoms, as in an electride, count as an atom's unless the density has a maximum there.", "The remaining notes are on the crystal's structure and ground state.", "r²SCAN can give a metal moments that are too large, or that the real one lacks, and can choose the wrong order.", "r²SCAN's large moments on Mn made several metals' volumes over 5% too large in our tests."], "caution": "The crystal's structure or ground state is in some doubt; see the notes after the results.", "structure": {"cell": {"a": 3.852, "c": 3.842}, "sites": [["Mn", "1a", 0, 0, 0], ["Mn", "2c", 0.5, 0, 0.4814], ["Ga", "1b", 0.5, 0.5, 0.9648]], "relaxed_in": "r²SCAN", "starting_structure": "a calculated one from the Alexandria database"}, "values": {"mean_charges_e": {"Mn": 0.18, "Ga": -0.55}, "mean_basin_volumes_Å3": {"Mn": 13.5, "Ga": 16.6}}, "ground_state": {"method": "r²SCAN", "program": "our DFT code", "energy_above_hull_meV_per_atom": 47, "magnetic_order": "antiferromagnetic", "kind_of_order_is_decided_in_this_method": false}, "notes_on_the_results": {"notes": ["The remaining notes are on the crystal's structure and ground state.", "The crystal's relaxation moved far from the starting structure.", "The crystal's relaxation began in space group Pmm2 with 4 atoms in the primitive cell, and ended within 0.03 Å of the higher symmetry of space group P4mm.", "The crystal lies 47 meV per atom above another structure of this formula, one from the Materials Project in space group I4/mmm.", "Another structure of this formula, one from the Materials Project in space group P6_3/mmc, lies 28 meV per atom below the crystal.", "The magnetic order is undecided, since the lowest states are too close to rank with confidence."]}, "run_times": {"this_property": ["Our DFT code, r²SCAN single point with Bader charges (8 atoms, 810 k-points, spin-polarised): 63 s on 4 vCPUs (AMD EPYC)."]}}